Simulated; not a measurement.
{"property": "core-level binding energies and their shifts (XPS)", "surface": "bare GaN(10-10)", "species": "Hacac (acetylacetone (enol)), after a reaction on the surface. It is split into C5H7O2 (bonded to the surface's Ga) and H (bonded to the surface's N). Within the adsorbate 1 O–H bond opened.", "structure_from": "r²SCAN+rVV10 in our DFT code relaxed it, after a search with a learned potential. That search was for the whole adsorbate and met this product on the way, so other products may lie lower, and the barrier to it wasn't calculated. In that functional it lies at -3.63 eV from the clean slab and the free adsorbate.", "series": ["Core levels of the products of the adsorption of Hacac on the bare nonpolar faces of hexagonal semiconductors, changing the compound", "Core levels of the products of the adsorption of Hacac on GaN(10-10), changing how the surface is ended"], "slab": "The slab was cut from the bulk crystal, with 4 bilayers and a bare, relaxed back. The lowest 2 are held. Here its cell has 48 Ga, 48 N, 5 C, 2 O and 8 H in all, on 0.99 nm², which makes 1.01 of the added species per nm².", "definition": "A binding energy is the energy that takes one electron out of that atom's core shell, with the other electrons relaxed and the nuclei held, as in the main line of an X-ray photoelectron spectrum (XPS). It counts from the clean face's vacuum level, with the substrate's own lines held where they are on the clean face, as spectra are aligned in practice. A measured spectrum counts from the sample's Fermi level, and so lies several eV lower, so it's the distances between the lines here, the substrate's included, that compare with one. A shift is this line less the other, so that a positive one is a higher binding energy. Its initial-state part is the change in the depth of the shell's Kohn–Sham level without a hole, and its final-state part is the rest, which is negative where the hole is better screened. Satellites, multiplets and vibrations are left out.", "method": "Plane-wave PAW DFT in VASP 6.6.1, in r²SCAN, HSE06 and PBEsol, all on that one structure, with a cutoff of 450 eV, real-space projectors, Gaussian smearing of 0.05 eV, the Γ point, and the Coulomb kernel cut off across the vacuum. The PAW files are Ga_d, N_GW, C, O and H. Each energy is the difference of two self-consistent total energies, with and without the hole (ΔSCF). The hole is spherical and has no spin, and the rest of the core is frozen. The runs have no spin. The electron leaves the slab. Our own classical correction turns the thin slab, with a hole in every cell, into a thick solid with one hole. It treats the hole as a charge in a layered dielectric (after Komsa and Pasquarello, Phys. Rev. Lett. 110, 095505, 2013), whose permittivity is the slab's own answer to a field in r²SCAN. With a hole the bands' fillings are held, with few or no empty bands, so VASP's warnings of too few bands and of their order are expected. The energy is minimised until a step gains under 3 meV, or for at most 16 steps (twice, if those still gain over 30), in PBEsol from the ground state's orbitals, and then in each other functional from the last one's. That aims at the state which grows out of the ground state, though where the hole pulls an empty level down, electrons can drift into it. Charges are Bader's, from critic2, and count the hole's own. They're only a rough guide to a shift, since a hole makes its atom's basin swell, and the border between two atoms of one element moves easily. So a species' gain of Bader electrons overstates what the hole draws from the slab, most of all where its atom is bonded to the surface. A bond here is a distance within about 0.4 Å of the sum of two covalent radii.", "scale": "The calculation gives only differences, so each functional is made to match one measured line of each element, which no shift depends on: O 1s at 539.9 eV in H2O gas (as given by Ozaki et al., 2016); C 1s at 290.84 eV in CH4 gas (as given by Wang and Chong, 2025); Ga 2p3/2 at 1116.4 eV from the Fermi level in gallium (as given by the X-Ray Data Booklet), with HSE06 made to match r²SCAN on GaMe3 gas instead; N 1s at 405.52 eV in NH3 gas (as given by Jana and Herbert, 2023). ", "known_errors": "Our lab check was on OH, water and small molecules on oxides, half of them on TiO₂. r²SCAN missed 14 measured shifts between two lines of one element in one sample by 0.30 eV on average, or 11% of their mean size (HSE06 by 0.31 eV and PBEsol by 0.29 eV), and by 1.1 at most, and had the right sign in 14 of the 14 of 0.2 eV or more. It missed 4 distances between lines of unlike elements by 0.34 eV on average, or 0.16% (HSE06 by 0.26 eV and PBEsol by 0.53 eV), and by 0.5 at most. That met our own marks. It had no case like this one, with such a species on this sort of substrate, so these values' errors may be larger. The scale of Ga is set in a metallic crystal, and carries over to other materials less well. On such scales r²SCAN's binding energies of gases were off from measurements by -0.1 to +0.1 eV for Sn, -1.2 to -0.3 eV for Ti, -1.1 to -0.3 eV for Cr, +0.3 to +0.4 eV for Fe and +0.2 to +0.9 eV for Co (at most 0.3%), and no other element was tested. A distance between such a line and another element's has that error too, and shifts between like compounds should be surer. On the molecules by which we chose the PAW files, r²SCAN's shifts differed on average from those of all-electron PySCF, whose whole core relaxes, by 0.03 eV for O (2%; 8 molecules; 0.05 eV in the final-state part alone), 0.05 eV for C (1%; 10 molecules; 0.03 eV in the final-state part alone), 0.04 eV for Ga (2%; 4 molecules; 0.29 eV in the final-state part alone) and 0.04 eV for N (1%; 8 molecules; 0.02 eV in the final-state part alone). In tests on a few insulators and semiconductors, a line moved by 0.03 eV on average and 0.16 at most with the holes twice as far apart, at the same coverage (21 holes, in PBEsol); by 0.03 eV on average and 0.10 at most with a thicker slab (9 holes, in PBEsol); by 0.01 eV on average and 0.08 at most with a finer k-mesh (15 holes, in PBEsol); by 0.03 eV on average and 0.13 at most with a cutoff of 600 eV and exact projectors (9 holes, in r²SCAN). Between our thin slabs of one compound, the distance of the substrate's own lines from each other varies by up to about 0.4 eV (0.7 in SrTiO₃). No shift of a surface species from a free molecule was checked against measurements, and such a one also has the error of the face's vacuum level. The lines are for this coverage, and include the field of the species in the other cells. In three PBEsol tests outside metals, a quarter of the coverage moved a line by 0.14 to 0.37 eV, or 14 to 27% of the species' change to the vacuum level. A line also depends on its structure: bonds 0.02 Å shorter moved one molecule's Hf 4f by 0.22 eV.", "substrate": {"about": "Its own lines are of a hole on one atom near the clean slab's middle, which is only 5 Å under its outermost atoms, moved by their initial-state shifts to the mean of that element's atoms there.", "binding_energy_eV": {"Ga 2p3/2": {"r²SCAN": 1121.56, "HSE06": 1121.52, "PBEsol": 1121.49}, "N 1s": {"r²SCAN": 401.79, "HSE06": 401.79, "PBEsol": 402.08}}, "electronic_permittivity_in_the_slab's_middle_in_r²SCAN": 5.9, "change_of_the_vacuum_level_from_the_clean_face's_in_r²SCAN_eV": -0.75}, "lines": [{"line": "O 1s", "atom": "O1", "which_is": "O in C5H7O2, bonded to C, and to Ga of the surface", "atoms_like_it_with_itself": 2, "bond_lengths_ang": {"C": [1.27], "surface Ga": [1.9]}, "height_over_the_clean_face's_outermost_heavy_atom_ang": 1.8, "binding_energy_eV": {"r²SCAN": 536.69, "HSE06": 536.61, "PBEsol": 536.74}, "shifts": [{"from": "free Hacac's O bonded to C", "eV": {"r²SCAN": -0.52, "HSE06": -0.58, "PBEsol": -0.59}, "initial-state_part_in_r²SCAN_eV": 0.96, "final-state_part_in_r²SCAN_eV": -1.48}], "in_r²SCAN": {"bader_charge_without_and_with_the_hole_e": [-1.26, -0.75], "species'_gain_of_bader_electrons_with_the_hole": 0.22, "range_of_the_like_atoms'_initial-state_shifts_from_this_one_eV": [0.0, 0.13], "correction_for_the_hole's_images_already_included_eV": 3.54}}, {"line": "C 1s", "atom": "C2", "which_is": "C in C5H7O2, bonded to O and 2 C", "atoms_like_it_with_itself": 2, "bond_lengths_ang": {"O": [1.29], "C": [1.39, 1.49]}, "height_over_the_clean_face's_outermost_heavy_atom_ang": 2.5, "rerun": "So r²SCAN and HSE06 were run again from r²SCAN's own ground state, which stops sooner, with less of that transfer, and those are the values here. Where a transfer is real, the first value may be the better one. PBEsol's correction for the images takes the new dipole too. At first r²SCAN gave 291.73 eV.", "doubt": "Its energy was slow to settle, probably as electrons drifted into a level that the hole pulls down. So every functional's value may include some or all of that transfer, and a measured line may be split, or lie higher. ", "binding_energy_eV": {"r²SCAN": 291.91, "HSE06": 292.09, "PBEsol": 291.83}, "shifts": [{"from": "free Hacac's C bonded to O and 2 C (the mean of 2 such atoms, at 292.87 eV in r²SCAN)", "eV": {"r²SCAN": -0.95, "HSE06": -0.95, "PBEsol": -1.02}, "initial-state_part_in_r²SCAN_eV": 0.79, "final-state_part_in_r²SCAN_eV": -1.74}], "in_r²SCAN": {"bader_charge_without_and_with_the_hole_e": [0.72, -0.39], "species'_gain_of_bader_electrons_with_the_hole": 0.29, "correction_for_the_hole's_images_already_included_eV": 3.58}}, {"line": "C 1s", "atom": "C3", "which_is": "C in C5H7O2, bonded to H and 2 C", "atoms_like_it_with_itself": 1, "bond_lengths_ang": {"H": [1.08], "C": [1.39, 1.41]}, "height_over_the_clean_face's_outermost_heavy_atom_ang": 2.8, "binding_energy_eV": {"r²SCAN": 289.22, "HSE06": 289.22, "PBEsol": 289.29}, "shifts": [{"from": "free Hacac's C bonded to H and 2 C", "eV": {"r²SCAN": -0.92, "HSE06": -0.94, "PBEsol": -0.95}, "initial-state_part_in_r²SCAN_eV": 0.5, "final-state_part_in_r²SCAN_eV": -1.42}], "in_r²SCAN": {"bader_charge_without_and_with_the_hole_e": [0.07, -1.24], "species'_gain_of_bader_electrons_with_the_hole": 0.19, "correction_for_the_hole's_images_already_included_eV": 3.68}}, {"line": "C 1s", "atom": "C4", "which_is": "C in C5H7O2, bonded to 3 H and C", "atoms_like_it_with_itself": 2, "bond_lengths_ang": {"H": [1.09, 1.09, 1.09], "C": [1.5]}, "height_over_the_clean_face's_outermost_heavy_atom_ang": 3.1, "binding_energy_eV": {"r²SCAN": 290.02, "HSE06": 290.05, "PBEsol": 289.97}, "shifts": [{"from": "free Hacac's C bonded to 3 H and C (the mean of 2 such atoms, at 291.05 eV in r²SCAN, which lie from 290.88 to 291.21)", "eV": {"r²SCAN": -1.03, "HSE06": -1.04, "PBEsol": -1.07}, "initial-state_part_in_r²SCAN_eV": 0.29, "final-state_part_in_r²SCAN_eV": -1.32}], "in_r²SCAN": {"bader_charge_without_and_with_the_hole_e": [-0.01, -1.11], "species'_gain_of_bader_electrons_with_the_hole": 0.15, "correction_for_the_hole's_images_already_included_eV": 3.77}}, {"line": "Ga 2p3/2", "atom": "Ga5", "which_is": "surface Ga bonded to 3 N, and to O of the species", "atoms_like_it_with_itself": 1, "bond_lengths_ang": {"N": [1.85, 1.94, 1.96], "species O": [1.9]}, "height_over_the_clean_face's_outermost_heavy_atom_ang": 0.0, "binding_energy_eV": {"r²SCAN": 1121.72, "HSE06": 1121.7, "PBEsol": 1121.63}, "shifts": [{"from": "the substrate's own line", "eV": {"r²SCAN": 0.16, "HSE06": 0.19, "PBEsol": 0.14}, "initial-state_part_in_r²SCAN_eV": -0.14, "final-state_part_in_r²SCAN_eV": 0.3}], "in_r²SCAN": {"bader_charge_without_and_with_the_hole_e": [1.7, 2.04], "correction_for_the_hole's_images_already_included_eV": 3.21}}, {"line": "Ga 2p3/2", "atom": "Ga6", "which_is": "surface Ga bonded to 3 N, and to O of the species", "atoms_like_it_with_itself": 1, "bond_lengths_ang": {"N": [1.9, 1.92, 1.93], "species O": [1.87]}, "height_over_the_clean_face's_outermost_heavy_atom_ang": 0.0, "binding_energy_eV": {"r²SCAN": 1122.25, "HSE06": 1122.25, "PBEsol": 1122.14}, "shifts": [{"from": "the substrate's own line", "eV": {"r²SCAN": 0.69, "HSE06": 0.73, "PBEsol": 0.64}, "initial-state_part_in_r²SCAN_eV": 0.36, "final-state_part_in_r²SCAN_eV": 0.33}], "in_r²SCAN": {"bader_charge_without_and_with_the_hole_e": [1.72, 2.06], "correction_for_the_hole's_images_already_included_eV": 3.22}}, {"line": "N 1s", "atom": "N7", "which_is": "surface N bonded to H and 3 Ga", "atoms_like_it_with_itself": 1, "bond_lengths_ang": {"H": [1.02], "Ga": [1.93, 1.94, 1.96]}, "height_over_the_clean_face's_outermost_heavy_atom_ang": 0.0, "binding_energy_eV": {"r²SCAN": 402.84, "HSE06": 402.84, "PBEsol": 403.01}, "shifts": [{"from": "the substrate's own line", "eV": {"r²SCAN": 1.05, "HSE06": 1.06, "PBEsol": 0.93}, "initial-state_part_in_r²SCAN_eV": 0.31, "final-state_part_in_r²SCAN_eV": 0.74}], "in_r²SCAN": {"bader_charge_without_and_with_the_hole_e": [-1.5, -1.32], "correction_for_the_hole's_images_already_included_eV": 3.17}}], "agreement_of_the_functionals": {"shifts_whose_sign_they_agree_on": 7, "shifts_whose_sign_they_disagree_on": 0, "their_mean_span": "0.07 eV, or 9% of the shifts' mean size"}, "clean_face's_top_atoms'_binding_energies_in_r²SCAN_eV": ["N bonded to 3 Ga, 0.0 Å deep: 400.98", "Ga bonded to 3 N, 0.3 Å deep: 1122.21", "Ga bonded to 4 N, 0.8 Å deep: 1121.22", "N bonded to 4 Ga, 0.9 Å deep: 402.21"], "structure": {"about": "In Å, with z along the outward normal. The atoms with lines are numbered, and the rest of the species and the slab's nearest atoms follow.", "cell_ang": [[10.845, 0.0, 0.0], [-4.937, 9.095, 0.0], [0.0, 0.0, 23.0]], "atoms": ["O1 0.00 0.00 0.00", "C2 -1.98 -2.16 0.69", "C3 -0.64 -2.05 1.02", "C4 1.66 -1.08 1.27", "Ga5 -0.23 0.59 -1.79", "Ga6 -2.92 -1.00 -1.82", "N7 -3.87 0.69 -1.82", "C 0.28 -1.04 0.69", "C -2.79 -3.30 1.22", "O -2.65 -1.29 0.01", "H 1.77 -0.25 1.96", "H 2.39 -0.94 0.46", "H 1.86 -2.01 1.79", "H -0.24 -2.85 1.63", "H -3.22 -3.86 0.39", "H -2.20 -3.98 1.84", "H -3.62 -2.90 1.81", "H -3.98 0.93 -0.83", "N -1.10 2.23 -1.77", "N -1.24 -0.81 -2.69", "N -4.03 -2.32 -2.67", "Ga -5.61 0.48 -2.64", "Ga -2.72 2.03 -2.66", "N 1.53 0.69 -2.65", "N 1.70 3.74 -1.78", "N 7.30 6.75 -1.80", "N 4.49 5.27 -1.82", "N -6.67 -0.81 -1.76", "Ga 2.78 5.05 -2.61", "Ga 0.00 3.50 -2.58", "Ga 8.38 8.09 -2.58", "Ga 5.59 6.59 -2.60", "Ga -1.55 -0.25 -4.53", "N -5.27 -0.04 -4.51", "N -2.50 1.46 -4.52", "N -3.71 3.71 -2.69", "Ga -4.33 -1.75 -4.55", "N 4.34 2.20 -2.67", "Ga 1.21 1.27 -4.53", "Ga 2.54 2.16 -2.04", "Ga -5.81 -2.39 -2.05"]}, "run_times": ["the ground state of a slab in VASP, in PBEsol and then r²SCAN and then HSE06, with its answer to a field (111 atoms): 1,799 s on 16 vCPUs (AMD EPYC).", "a core hole of a slab in VASP, in PBEsol and then r²SCAN and then HSE06, 7 runs (111 atoms): 1,064 to 1,867 s each on 16 vCPUs (AMD EPYC, Intel Xeon).", "a core hole of a slab in VASP, in r²SCAN and then HSE06 (111 atoms): 1,150 s on 16 vCPUs (Intel Xeon)."]}